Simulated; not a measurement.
{"material": "amorphous Si₅₇B₄₃ oxide", "family": "silicate glasses and oxynitrides", "design": {"base": "Si", "second": "B", "second_percent": 43, "third": null, "third_percent": 0, "fourth": null, "fourth_percent": 0, "nitrogen": 0}, "nominal_atomic_percent": {"B": 15.44, "O": 64.09, "Si": 20.47}, "method": "One cell of this glass, which learned potentials quenched from the melt and DFT then relaxed. One cell's values scatter about the glass's. Springs kept the hot anions from pairing. So fast a quench leaves more disorder than a real glass has, and the composition may really crystallise or unmix. VASP then calculated the cells in r²SCAN+rVV10 at one k-point, without spin. A cell counts as relaxed if no force is over 0.15 eV/Å. A learned potential proposes how the ions follow a strain or a field, and directions in which it slides are pinned. That can leave one cell's modulus a fifth too high. The moduli are Voigt's averages, an upper bound. Neighbours are counted within 1.32 times the cation's usual distance to its three nearest anions, and their means are over the cations. The mean bond length averages each kind of bond's median. The formation energy is from the elements' crystals and molecules, whose runs had their own cutoff and k-meshes, with no correction. The electrons' responses are plain r²SCAN's. The spectrum is of independent electrons on a finer mesh, with the empty bands raised by HSE06's shift. Tauc's line is fitted where α is 30,000 to 200,000 per cm, and no gap is given where it ends well below the cells' lowest transitions. The index is at 633 nm, from ε∞ in a finite field, with that spectrum's dispersion.", "check_against_measurements": {"summary": "Against measurements on dense films and bulk glasses of oxides and oxynitrides, this method's mean error, and its root-mean-square error in a change, were: density 1% low and 5% (45 cases); Young's modulus 18% low and 21% (29 cases); index 1% high and 3% (34 cases); dielectric constant κ 3% low and 37% (76 cases); Tauc gap 13% low and 23% (31 cases, and 1 with no value). Over amorphous materials of all sorts, they were 1% high and 2% for 50 bond lengths, and 1% high and 13% for 53 coordination numbers. No formation energy or thermal conductivity was compared.", "properties": {"density": {"bar": "met", "least_change_taken_as_resolved": "12%"}, "Young's modulus": {"bar": "missed, with an error in a change of 21% (23% among films), against a bar of 11% and 64% for predicting no change", "least_change_taken_as_resolved": "26%"}, "refractive index": {"bar": "missed, with an error in a change of 4.1% among films, against a bar of 3.5% and 19% for predicting no change", "least_change_taken_as_resolved": "7%"}, "dielectric constant κ": {"bar": "missed, with an error in a change of 37% (45% among films), against a bar of 15% and 90% for predicting no change", "least_change_taken_as_resolved": "45%"}, "Tauc gap": {"bar": "missed, with an error in a change of 23%, against a bar of 9% and 39% for predicting no change", "least_change_taken_as_resolved": "26%"}, "mean bond length": {"bar": "missed, with an error in a change of 2.7% among films, against a bar of 2% and 22% for predicting no change", "least_change_taken_as_resolved": "4%"}, "mean coordination number": {"bar": "missed, with an error in a change of 13% (15% among films), against a bar of 10% and 69% for predicting no change", "least_change_taken_as_resolved": "17%"}}}, "atoms_in_the_cell": {"B": 16, "O": 66, "Si": 21}, "density_g_per_cm3": 2.112, "youngs_modulus_gpa": 49.176, "mean_coordination": 3.568, "mean_bond_length_angstrom": 1.526, "formation_energy_ev_per_atom": -2.793, "static_dielectric_constant": 3.674, "refractive_index": 1.47, "tauc_gap_ev": 8.293, "bulk_modulus_gpa": 27.509, "shear_modulus_gpa": 20.455, "electronic_dielectric_constant": 2.138, "hse06_gap_between_levels_at_gamma_ev": 7.257, "failures": [], "structure_from_the_learned_potential": {"cubic_cell_side_angstrom": 11.283, "positions_angstrom": {"B": [[9.176, 7.999, 6.899], [0.881, 1.688, 9.783], [5.288, 4.478, 2.837], [2.925, 3.715, 3.38], [10.188, 2.578, 3.518], [7.238, 4.352, 8.875], [8.477, 0.235, 10.904], [10.884, 6.613, 3.804], [0.469, 11.022, 5.462], [10.583, 9.951, 7.41], [0.683, 10.378, 9.268], [7.318, 4.567, 1.237], [4.801, 0.966, 3.171], [4.966, 4.704, 10.176], [8.873, 4.757, 0.297], [9.259, 0.772, 2.079]], "O": [[1.979, 7.974, 0.189], [0.668, 9.178, 2.196], [8.542, 3.885, 1.363], [5.009, 10.609, 0.367], [2.114, 7.03, 8.92], [9.482, 2.408, 4.695], [3.204, 4.709, 8.054], [9.488, 1.879, 7.338], [6.077, 0.94, 2.639], [5.564, 5.471, 3.733], [9.952, 4.852, 10.808], [0.697, 4.108, 0.958], [4.847, 6.02, 10.539], [11.201, 2.543, 10.256], [1.078, 4.85, 9.752], [7.855, 7.719, 6.791], [10.464, 7.912, 3.933], [6.505, 10.582, 4.644], [2.414, 10.458, 0.747], [5.193, 3.03, 7.096], [10.154, 1.716, 2.474], [8.537, 0.108, 3.032], [4.627, 1.521, 9.108], [10.853, 9.749, 8.725], [10.092, 7.006, 7.102], [7.504, 10.557, 10.91], [3.968, 3.817, 10.474], [0.561, 0.381, 9.663], [7.487, 5.362, 8.002], [4.034, 9.804, 4.948], [9.807, 4.376, 6.58], [3.5, 1.499, 0.169], [0.886, 5.447, 7.202], [3.236, 8.692, 2.543], [6.755, 9.715, 2.098], [0.382, 2.661, 6.029], [8.802, 0.878, 9.74], [5.75, 6.351, 6.263], [1.554, 0.52, 5.182], [1.817, 9.651, 9.419], [0.111, 10.855, 6.76], [4.039, 8.446, 9.902], [2.813, 2.497, 6.586], [4.638, 1.104, 4.523], [1.657, 8.654, 4.596], [9.576, 9.294, 6.783], [8.188, 3.385, 9.067], [3.833, 4.734, 5.544], [6.085, 7.457, 8.677], [11.082, 5.867, 4.909], [2.102, 2.2, 9.422], [2.163, 4.768, 2.956], [3.743, 0.527, 2.466], [5.017, 0.198, 6.843], [11.038, 3.634, 3.409], [11.199, 6.097, 2.576], [7.675, 5.49, 0.236], [9.185, 0.554, 0.74], [7.01, 1.341, 7.906], [11.067, 10.429, 4.434], [6.231, 8.272, 11.221], [2.323, 2.698, 4.048], [6.132, 4.287, 1.778], [4.236, 3.613, 2.968], [3.855, 7.228, 4.664], [6.064, 4.197, 9.55]], "Si": [[4.763, 5.975, 5.06], [5.055, 11.018, 5.299], [5.338, 7.512, 10.101], [1.834, 5.499, 8.498], [3.764, 3.766, 6.839], [5.435, 1.518, 7.714], [0.615, 4.621, 2.473], [10.757, 5.683, 6.477], [6.387, 9.778, 0.511], [7.0, 10.953, 3.131], [8.39, 1.866, 8.541], [0.302, 9.065, 3.767], [1.767, 2.097, 5.434], [3.714, 0.107, 0.904], [2.447, 8.251, 9.921], [10.071, 2.83, 6.162], [6.786, 6.708, 7.445], [3.582, 2.289, 10.071], [2.081, 9.03, 1.422], [3.231, 8.625, 4.182], [0.103, 4.074, 10.753]]}}, "structure_relaxed_by_dft": {"cubic_cell_side_angstrom": 11.266, "positions_angstrom": {"B": [[9.181, 7.957, 6.894], [0.856, 1.699, 9.775], [5.293, 4.465, 2.825], [2.937, 3.691, 3.372], [10.157, 2.601, 3.5], [7.208, 4.321, 8.861], [8.466, 0.215, 10.887], [10.871, 6.619, 3.802], [0.513, 10.985, 5.45], [10.584, 9.913, 7.398], [0.672, 10.369, 9.273], [7.319, 4.604, 1.217], [4.801, 0.991, 3.179], [4.935, 4.704, 10.163], [8.876, 4.804, 0.273], [9.254, 0.763, 2.083]], "O": [[1.999, 7.954, 0.181], [0.649, 9.142, 2.177], [8.587, 4.02, 1.423], [4.982, 10.592, 0.377], [2.118, 7.034, 8.882], [9.412, 2.458, 4.662], [3.244, 4.718, 8.05], [9.445, 1.873, 7.314], [6.085, 0.959, 2.658], [5.554, 5.456, 3.73], [9.956, 4.889, 10.768], [0.711, 4.118, 0.957], [4.828, 6.017, 10.549], [11.163, 2.565, 10.244], [1.109, 4.852, 9.739], [7.865, 7.654, 6.767], [10.425, 7.913, 3.931], [6.483, 10.568, 4.657], [2.391, 10.45, 0.759], [5.177, 3.011, 7.048], [10.142, 1.723, 2.466], [8.536, 0.099, 3.045], [4.592, 1.545, 9.093], [10.825, 9.742, 8.724], [10.113, 6.978, 7.122], [7.476, 10.537, 10.902], [3.94, 3.82, 10.48], [0.552, 0.388, 9.672], [7.478, 5.301, 7.958], [4.007, 9.794, 4.939], [9.822, 4.358, 6.575], [3.469, 1.502, 0.173], [0.924, 5.403, 7.177], [3.223, 8.681, 2.538], [6.73, 9.71, 2.111], [0.347, 2.567, 5.959], [8.795, 0.844, 9.715], [5.72, 6.325, 6.265], [1.619, 0.478, 5.18], [1.809, 9.642, 9.416], [0.168, 10.785, 6.749], [4.051, 8.437, 9.855], [2.766, 2.518, 6.595], [4.631, 1.119, 4.535], [1.633, 8.634, 4.58], [9.576, 9.255, 6.771], [8.149, 3.35, 9.1], [3.804, 4.723, 5.516], [6.111, 7.406, 8.681], [11.077, 5.873, 4.906], [2.075, 2.214, 9.405], [2.177, 4.759, 2.97], [3.746, 0.541, 2.472], [4.977, 0.187, 6.85], [11.024, 3.647, 3.403], [11.207, 6.106, 2.576], [7.635, 5.453, 0.13], [9.167, 0.543, 0.743], [6.98, 1.332, 7.906], [11.066, 10.443, 4.406], [6.213, 8.252, 11.227], [2.333, 2.675, 4.038], [6.141, 4.314, 1.762], [4.249, 3.588, 2.952], [3.839, 7.216, 4.657], [6.012, 4.203, 9.502]], "Si": [[4.745, 5.962, 5.049], [5.028, 11.003, 5.304], [5.34, 7.495, 10.092], [1.86, 5.495, 8.48], [3.753, 3.764, 6.82], [5.408, 1.513, 7.704], [0.631, 4.625, 2.475], [10.77, 5.664, 6.472], [6.362, 9.764, 0.524], [6.994, 10.94, 3.149], [8.37, 1.844, 8.536], [0.281, 9.061, 3.749], [1.774, 2.065, 5.415], [3.691, 0.115, 0.912], [2.458, 8.246, 9.894], [10.035, 2.811, 6.134], [6.785, 6.663, 7.427], [3.548, 2.299, 10.063], [2.07, 9.013, 1.415], [3.211, 8.611, 4.177], [0.117, 4.094, 10.735]]}}, "run_times": ["melt and quench on the learned potential PET-MAD-S 1.6, 4 runs (103 atoms): 3,128 to 8,775 s each on 4 vCPUs (AMD EPYC, Intel Xeon).", "r²SCAN+rVV10 relaxation in VASP, 6 runs (103 atoms): 243 to 1,478 s each on 16 vCPUs (AMD EPYC, Intel Xeon).", "r²SCAN response to a field in VASP, 4 runs (103 atoms): 1,068 to 1,811 s each on 16 vCPUs (AMD EPYC).", "r²SCAN response to a field in VASP (again, by damped steps, as the Born charges had missed their sum rule), 4 runs (103 atoms): 1,287 to 3,135 s each on 16 vCPUs (AMD EPYC, Intel Xeon).", "r²SCAN+rVV10 force constants in VASP, 4 runs (103 atoms): 447 to 505 s each on 16 vCPUs (AMD EPYC, Intel Xeon).", "r²SCAN+rVV10 elastic constants in VASP, 6 runs (103 atoms): 625 to 2,068 s each on 16 vCPUs (AMD EPYC).", "HSE06 levels in VASP, 4 runs (103 atoms): 98 to 170 s each on 16 vCPUs (AMD EPYC, Intel Xeon).", "r²SCAN optical spectrum in VASP, 4 runs (103 atoms): 401 to 750 s each on 16 vCPUs (AMD EPYC, Intel Xeon).", "melt and quench on the learned potential PET-MAD-S 1.6 (with VASP's single points, to correct its pressure), 2 runs (103 atoms): 4,504 to 7,052 s each on 4 vCPUs (AMD EPYC)."]}